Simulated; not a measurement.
{"film": "amorphous In–Ti oxide (In:Ti = 5:1)", "defect": "an oxygen vacancy", "series": "Oxygen vacancies in amorphous In–Ti oxide (In:Ti = 5:1), from site to site", "method": "Plane-wave PAW DFT in our DFT code, at the one k-point (¼, ¼, ¼) and at the film's own fixed lattice. r²SCAN found the structures, with the middle of a smooth cutoff at 330 eV in the searches and then at 540 eV. HSE06, DD-PBE0 and HISS are single points at those structures, at 510 eV. DD-PBE0 has 1/ε∞ = 0.24 of exact exchange, by the film's calculated ε∞, and HISS is a double range-separated hybrid. An even number of electrons was relaxed without spin, and then tested for a lower magnetic state in r²SCAN, but in the hybrids' single points only at saddles with a narrow gap, and where Ti has about a fifth or more of r²SCAN's highest filled level. \"HSE06, relaxed\" is no single point, but has each structure converged again in HSE06. At each charge DFT relaxed starting structures about the site, and for a full shell that stayed there a learned potential proposed more. The lowest form at the site was taken, which needn't be the lowest in the cell. Where hops were searched, it then settled, step by step, into any lower minimum that it reaches with its electrons kept, either over less than 0.2 eV or, if that minimum is no hop away, by a way no higher than its lowest hop. Values are for the settled form unless they say otherwise. No search was made for single electrons on one or two Ti ions, which r²SCAN may not hold. A vacancy lies at that O site of the perfect film which is left over when all O are matched to those by the least movement, so it can move while trapped electrons stay on some of the same metals. An ionised one often settles at another site, and its main level then includes that move. Annealing, which wasn't done, would let an ionised one find lower sites and the glass close up further about it, and so raise its levels. Where no other start held two electrons, some moved metals or an O by 1 to 3 Å to make room for them, and how fast such a form arises is unknown. A formation energy has the Fermi level at the conduction edge, counts O from ½O₂ and H from ½H₂ at rest, and has Kumagai and Oba's correction for a charge's images. A level (q/q′) is the Fermi level at which those charges tie. Levels are counted from the same method's conduction edge in the perfect cell, with its atoms at rest, so a negative one is in the gap and a positive one in the band. That edge is at Γ, from a 2×2×2 mesh. Electrons that spread over more than a quarter of the atoms are the band's, and give no value. Atoms' shares and charges, lengths and harmonic wavenumbers are r²SCAN's. A free energy adds the ideal gas and three modes for each atom that comes or goes, and no other change in the film's vibrations or edges. To see whether the glass itself had relaxed, each full shell's form was undone, with any missing O put back in the best of up to 25 holes. A form one hop away wasn't, and may include such a gain. It's the end of one of the lowest few hops, and others may end lower. A metal counts as bonded to O and to H within 2.65 and 2.45 Å for In and 2.55 and 2.3 Å for Ti. A bond to O is broken or made if it passes that by 0.15 Å on both sides. Coordinates are in Å from the O, the vacant site, the H or the middle of two H.", "film's_making": "The film is modelled by 6 cubic and periodic cells of 155 atoms, with no surface and no hydrogen of their own. They're fully oxidised (In at +3, Ti at +4), so no cation dopes them, and they have no carriers. A learned potential cooled each from a melt, at 30 K/ps from 1,900 to 700 K, at no pressure. Its cations began mixed at random, and cells so small can't show whether they would separate. 1 more of this film's cells was dropped for beginning to crystallise. r²SCAN relaxed the cells to zero pressure, though a cube keeps a shear stress, mostly of 1 to 2 GPa, and aged them: it put a vacancy (neutral, and +2) or a proton at each O, or a hydride beside each metal atom, relaxed, undid that and relaxed again, and kept forms that were over 0.04 eV lower with no O–O or metal–metal bond. A wider search can still find lower ones. A sputtered or ALD film isn't made so, and its structure may differ.", "known_errors": "A random sample of defects was repeated, across some tens of amorphous oxides of In or Sn with various other cations. At the same structures, 34 r²SCAN levels differed in VASP by 0.03 eV, and 70 formation energies by 0.05 (root mean squares; 2 and 4% of the gap). From each method's conduction edge, 136 levels lay on average 0.53 eV higher in r²SCAN than in the RPA with G₀W₀'s edge, and 0.38 higher in HSE06 (20 and 14% of G₀W₀'s gap). DD-PBE0's and HISS's differed from the RPA's by 2 and 4% of it (root mean squares), though their gaps are 19 and 23% wider. None of those was a one-electron level, or that of a hydroxyl's own search. The following tests are of the same methods in amorphous In–Ga–Zn oxides, and not in this film. At 34 sites r²SCAN's search was repeated with twice the effort and another seed. Of their 60 forms, 49 kept their energy within 0.05 eV. Seven came out lower, by up to 0.4 eV (about 30% of r²SCAN's gap), and four higher, by up to 0.75. Forms in five compositions were relaxed again in cells eight times as large, in r²SCAN at the lower cutoff and with no new search. Some bare vacancies then gave their electrons to the band, and fell by 0.4 to 1.5 eV (30% of r²SCAN's gap or more), so the small cell can hold forms that a film wouldn't. They were all three neutral ones whose filled level lay within 0.3 eV of the conduction edge, three of 13 from there to 0.7, and seven of nine at +1 within 0.6, but none of 13 deeper forms. With electrons kept at the defect, 39 levels moved by 0.05 eV (root mean square; 4% of that gap), and 81 formation energies by 0.06, but 20 others, in which more than five atoms move over 0.5 Å, by 0.18 (15%). Where the ionised vacancy barely stays at its site, how far it settles depends on the search. ", "lab_check": "Nothing that this method gives for defects in this film has been checked against measurements. Against six measured amorphous oxides with Sn or Mg, HSE06's gaps were on average 31% too narrow, and HISS's and DD-PBE0's 12 and 15% off (root mean squares). What follows is of the same method in oxides of In, Ga and Zn alone. We found no measured thermodynamic level or formation energy of this defect in an amorphous film, so those and their trends with composition are unchecked. In crystalline ZnO, each method makes the vacancy deep, with no stable +1 charge, as is observed. Its filled level's depth there was 32% (1.0 eV) less than its absorption peak's energy in HSE06, which misses our bar of 0.8 eV, and 9 to 11% less in DD-PBE0 and HISS. With no bar set, 53 neutral vacancies' filled levels in amorphous InGaZnO₄ were compared with the mean optical depths of states in two sorts of transistor, which were put down to vacancies only by comparison with DFT. On average HSE06's were 17 and 31% too shallow, DD-PBE0's 36 and 13% too deep, and HISS's within 15%. HSE06's gap of amorphous InGaZnO₄ is 21% under measured ones, and DD-PBE0's and HISS's are 8 to 9% over.", "cell": {"atoms": "In50 Ti10 O95", "side_Å": 12.68, "film's_density_g/cm³": 6.37}, "site": "cell 6, site 84 (In3), an O that was chosen at random, apart from its cell's others", "that_O_in_the_perfect_film": {"its_metals_(and_how_many_O_each_has)": "In at 2.06 Å (5 O), In at 2.06 Å (5 O), In at 2.08 Å (5 O)", "Bader_charge_e": -1.27, "electron's_potential_energy_over_the_mean_at_O_eV": -0.03, "atoms_within_3.5_Å_xyz": "O 0.00 0.00 0.00; In -1.27 -1.06 1.23; In 1.18 0.78 1.51; In -0.23 1.02 -1.79; O -0.21 -0.05 2.91; O -2.13 0.13 -2.09; O 1.71 1.96 -1.62; O -1.96 -2.38 -0.44; In 0.14 -3.08 -0.49; O 3.04 0.20 0.74; O 0.13 -2.11 -2.34; O 0.74 2.87 1.20; O 1.96 -2.64 0.35; O -0.31 -2.84 1.72; O -2.67 2.05 -0.15; O -2.97 -0.15 1.80"}, "cell's_gap_eV": {"r²SCAN": 1.66, "HSE06": 2.58, "DD-PBE0": 3.19, "HISS": 3.45, "HSE06, relaxed": 2.62}, "calculated_static_permittivity_in_the_correction": 18.1, "charges": [{"charge": "+2", "starting_structures": "29, of which 3 went to another place or bonding", "has_settled_at_another_O_site": {"its_metals_(and_how_many_O_each_has)": "Ti at 1.88 Å (5 O), In at 2.16 Å (5 O), In at 2.19 Å (6 O)", "Bader_charge_e": -1.26, "electron's_potential_energy_over_the_mean_at_O_eV": 0.06}, "from_the_chosen_site_Å": 3.07, "film's_change": {"furthest_move": "O by 3.20 Å", "move_over_0.5_Å": "14 O and 5 In", "bonds_broken": "9 In–O and 4 Ti–O", "bonds_made": "11 In–O and 2 Ti–O"}, "atoms_within_3.5_Å_xyz": "O 0.92 0.83 -0.85; Ti -0.68 1.69 -0.59; O -2.00 0.46 -0.33; O 0.76 -1.95 -0.18; In -1.43 -1.73 -0.23; In 2.19 -0.60 0.57; O -0.84 0.77 2.76; O -0.85 2.97 0.68; O -1.61 -2.07 1.80; O -1.28 -1.69 -2.47; O 2.62 1.09 1.69; Ti 2.50 1.26 -1.81; O 1.41 -1.72 2.50; O -1.06 2.33 -2.18", "formation_energy_eV": {"r²SCAN": 1.98, "HSE06": 2.1, "DD-PBE0": 2.67, "HISS": 3.17}, "of_which_the_images'_correction_in_r²SCAN_eV": 0.23, "formation_energy_at_the_chosen_site,_before_it_settles_eV": {"r²SCAN": 3.89, "HSE06": 3.89, "DD-PBE0": 4.48, "HISS": 4.91, "HSE06, relaxed": 3.91}}, {"charge": "+1", "starting_structures": "5", "trapped_electrons": {"of_the_highest_filled_level": "In with 5 O has 18% (and gains 0.32 e), In with 5 O has 15% (and gains 0.23 e)", "closest_of_those_metals": "In–In at 3.09 Å, against 3.08 in the perfect film"}, "film's_change": {"furthest_move": "O by 1.86 Å", "move_over_0.5_Å": "8 O and 1 In", "bonds_broken": "4 In–O and 2 Ti–O", "bonds_made": "6 In–O and 1 Ti–O"}, "trapped_electrons'_Kohn–Sham_level_eV": {"r²SCAN": -0.67, "HSE06": -1.17, "DD-PBE0": -1.77, "HISS": -1.71, "HSE06, relaxed": -1.14}, "formation_energy_eV": {"r²SCAN": 3.8, "HSE06": 3.78, "DD-PBE0": 4.08, "HISS": 4.59, "HSE06, relaxed": 3.82}, "of_which_the_images'_correction_in_r²SCAN_eV": 0.06}, {"charge": "0", "starting_structures": "32", "trapped_electrons": {"of_the_highest_filled_level": "In with 4 O has 20% (and gains 0.65 e), In with 5 O has 13% (and gains 0.41 e), In with 5 O has 5% (and gains 0.17 e)", "closest_of_those_metals": "In–In at 2.74 Å, against 3.08 in the perfect film"}, "film's_change": {"furthest_move": "O by 1.82 Å", "move_over_0.5_Å": "3 O and 1 In", "bonds_broken": "1 In–O and 2 Ti–O", "bonds_made": "4 In–O"}, "atoms_within_3.5_Å_xyz": "In -1.00 -0.78 1.12; In 1.13 0.94 1.19; In -0.16 0.68 -1.77; O 1.48 1.77 -1.04; O 0.13 -1.72 -2.14; O -2.14 0.10 -1.92; O -0.18 0.06 3.04; O 3.03 0.16 0.74; In 0.10 -3.09 -0.44; O -1.95 -2.41 -0.47; O -0.32 -2.73 1.72; O 1.95 -2.67 0.34; O -2.85 -0.17 1.72; O 0.69 3.03 1.29; O -2.70 2.10 -0.10", "trapped_electrons'_Kohn–Sham_level_eV": {"r²SCAN": -1.06, "HSE06": -1.63, "DD-PBE0": -2.24, "HISS": -2.19, "HSE06, relaxed": -1.9}, "formation_energy_eV": {"r²SCAN": 3.23, "HSE06": 2.98, "DD-PBE0": 2.98, "HISS": 3.46, "HSE06, relaxed": 2.97}, "a_lower_form_one_hop_away": {"hop": "the vacancy moves", "barrier_in_r²SCAN_eV": 2.02, "formation_energy_eV": {"r²SCAN": 2.85, "HSE06": 2.68, "DD-PBE0": 2.68, "HISS": 3.19, "HSE06, relaxed": 2.7}}}], "level_(+2/0)_from_the_conduction_edge_eV": {"r²SCAN": 0.63, "HSE06": 0.44, "DD-PBE0": 0.16, "HISS": 0.14}, "that_level_with_the_lower_forms_one_hop_away_eV": {"r²SCAN": 0.43, "HSE06": 0.29, "DD-PBE0": 0.0, "HISS": 0.01}, "stable_charge_at_the_conduction_edge,_before_any_hop": {"r²SCAN": "+2", "HSE06": "+2", "DD-PBE0": "+2", "HISS": "+2"}, "those_methods_agree_on_it": true, "levels_with_every_charge_at_the_chosen_site_eV": {"(+2/0)": {"r²SCAN": -0.33, "HSE06": -0.45, "DD-PBE0": -0.75, "HISS": -0.73, "HSE06, relaxed": -0.47}, "(+2/+1)": {"r²SCAN": -0.09, "HSE06": -0.11, "DD-PBE0": -0.4, "HISS": -0.32, "HSE06, relaxed": -0.09}, "(+1/0)": {"r²SCAN": -0.57, "HSE06": -0.8, "DD-PBE0": -1.09, "HISS": -1.13, "HSE06, relaxed": -0.85}}, "correlation_energy_U_there,_the_second_electron's_level_less_the_first's_eV": {"r²SCAN": -0.48, "HSE06": -0.69, "DD-PBE0": -0.69, "HISS": -0.81, "HSE06, relaxed": -0.77}, "notes": ["At charge +2, relaxing in HSE06 led to another structure, with a move of 1.4 Å, so that has no value.", "At charge 0, the film doesn't go back once the defect is undone, but in r²SCAN stays 0.07 eV over where it began."], "note_on_the_runs": "A run of rough relaxations has up to four, with the time of all and the steps of the longest.", "run_times": ["rough r²SCAN relaxations of a search, in our DFT code, 51 runs (154 to 155 atoms): 77 to 2,416 s each on 4 vCPUs (AMD EPYC, Intel Xeon).", "relaxations with a learned potential, and not DFT, 2 runs (154 atoms): 7 to 8 s each on one shared H100.", "r²SCAN relaxation and single point, in our DFT code, 7 runs (154 to 155 atoms): 198 to 1,393 s each on 8 vCPUs (AMD EPYC, Intel Xeon).", "single points in HSE06, DD-PBE0, HISS, with the search for lower states, in our DFT code, 5 runs (154 to 155 atoms): 45 to 144 s each on one H100.", "HSE06 relaxation and single point, in our DFT code, 5 runs (154 to 155 atoms): 23 to 56 s each on one H100.", "the molecule O₂ in each method, in our DFT code (2 atoms): 331 s on 8 vCPUs (AMD EPYC 9755).", "r²SCAN force constants by finite differences, in our DFT code (155 atoms): 151 s on 8 vCPUs (AMD EPYC).", "single points in r²SCAN, HSE06, DD-PBE0, HISS, with the search for lower states, in our DFT code (155 atoms): 118 s on one H100.", "single points in HSE06, with the search for lower states, in our DFT code (155 atoms): 712 s on 32 vCPUs (AMD EPYC)."]}